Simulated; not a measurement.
{"formula": "Ti3Rh4In", "space_group": "Pmma", "property": "plasma frequency and Fermi velocity", "method": {"name": "r²SCAN", "program": "The DFT code and BoltzTraP2 26.3.1", "known_error": "In our tests on 28 metals, its plasma frequencies missed the measured ones by 13% in the median and were mostly too high, most of all in the magnets Fe and FeSn, at 1.7 and 2.6 times the measured."}, "notes": ["BoltzTraP2 interpolated the bands from 2595 irreducible k-points. The sums over the Fermi surface are at 300 K, without spin–orbit coupling. The plasma frequency is Drude's, unscreened. All electrons are taken to have one mean free path λ, which isn't calculated. Correlations that make electrons heavier are left out."], "caution": "The crystal's structure or ground state is in some doubt; see the notes after the results.", "structure": {"cell": {"a": 8.956, "b": 6.021, "c": 4.507}, "sites": [["Ti", "2a", 0, 0, 0], ["Ti", "2e", 0.25, 0, 0.4678], ["Ti", "2f", 0.25, 0.5, 0.4641], ["Rh", "4h", 0, 0.2369, 0.5], ["Rh", "4k", 0.25, 0.2394, 0.9512], ["In", "2b", 0, 0.5, 0]], "relaxed_in": "r²SCAN", "starting_structure": "a calculated one from the Alexandria database"}, "values": {"plasma_frequency_eV": 2.83, "rms_fermi_velocity_1e5_m_per_s": 2.39, "resistivity_times_mean_free_path_1e-16_ohm_m2": 15.7, "lowest_plasma_frequency_eV": 1.72, "highest_plasma_frequency_eV": 3.35, "resistivity_times_mean_free_path_along_best_axis_1e-16_ohm_m2": 11.3, "resistivity_times_mean_free_path_along_worst_axis_1e-16_ohm_m2": 35.2}, "ground_state": {"method": "r²SCAN", "program": "dft", "energy_above_hull_meV_per_atom": 34, "magnetic_order": "none"}, "notes_on_the_results": {"notes": ["The plasma frequency is 3.35 eV along a, 3.13 along c and 1.72 along b, with a root mean square of 2.83. On their own k-mesh, these sums have 0.81 states per eV and atom at the Fermi level.", "The resistivity times λ is 11.3 × 10⁻¹⁶ Ω m² along a, 13.4 along c and 35.2 along b, with a harmonic mean of 15.7.", "The remaining notes are on the crystal's structure and ground state.", "Started from a learned potential's guess instead, DFT relaxes the crystal into another form, with space group P4/mmm and 15.14 Å³ per atom, which is 7 meV per atom lower.", "Another structure of this formula, one built by analogy with a form of Rh₄Zn₃In, in space group R-3m, lies 31 meV per atom below the crystal."]}, "run_times": {"this_property": ["r²SCAN single point with band energies, 13 runs (16 atoms, 180 k-points): from 18 s (bands at 69 k-points) to 57 s (bands at 648 k-points) on 16 vCPUs (Intel Xeon), summing to 9.7 min.", "BoltzTraP2, band interpolation and Boltzmann transport, 5 runs (16 atoms, 11 bands): from 4 s (69 irreducible k-points) to 48 s (2,595 irreducible k-points) on 4 vCPUs (AMD EPYC), summing to 74 s.", "Together these used 2.7 vCPU-hours."]}}